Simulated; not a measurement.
{"formula": "La2ScTiS6", "space_group": "P2_1/c", "property": "effective masses", "method": {"name": "r²SCAN without spin–orbit coupling or phonons, as the bare bands' conductivity masses, averaged over each edge's carriers at 300 K", "program": "The DFT code and BoltzTraP2 26.3.1", "known_error": "We have no test on magnets or on bands as narrow as its holes', whose masses depend strongly on the functional, and whose real carriers often hop as small polarons."}, "notes": ["A carrier's mass is the harmonic mean over directions.", "The distance to the next band is the least at one k-point, among the states within 0.1 eV of the edge.", "The masses are averaged over magnetic domains.", "The moments are held in their order, which a real crystal may have lost at 300 K. Another order, even of nearly the same energy, can halve or double a heavy mass.", "The remaining notes are on the crystal's structure and ground state.", "r²SCAN can choose the wrong magnetic order, or give one to a crystal that really has none."], "caution": "Some of these results are doubtful; see the notes after them.", "structure": {"cell": {"a": 6.5, "b": 7.187, "c": 11.424, "beta": 123.85}, "sites": [["La", "4e", 0.2871, 0.0949, 0.7505], ["Sc", "2a", 0, 0, 0], ["Ti", "2d", 0.5, 0, 0.5], ["S", "4e", 0.1439, 0.0267, 0.2559], ["S", "4e", 0.2388, 0.6881, 0.0541], ["S", "4e", 0.3749, 0.1925, 0.0544]], "relaxed_in": "r²SCAN", "starting_structure": "a calculated one from the Alexandria database"}, "values": {"electron_mass_mₑ": 2.6, "electron_masses_by_direction_mₑ": {"at 11° from the normal to the ab plane": 1.8, "along b": 3.0, "at 11° from a": 3.9}, "electron_density_of_states_mass_mₑ": 5.9, "effective_density_of_conduction_states_at_300_K_per_cm3": 3.6e+20, "distance_to_the_next_conduction_band_of_its_spin_eV": 0.01, "hole_mass_mₑ": 10, "hole_masses_by_direction_mₑ": {"along b": 6.3, "at 3° from c": 11, "at 3° from the normal to the bc plane": 27}, "hole_density_of_states_mass_mₑ": 12, "effective_density_of_valence_states_at_300_K_per_cm3": 1.1e+21, "distance_to_the_next_valence_band_of_its_spin_eV": 0.0}, "ground_state": {"method": "r²SCAN", "program": "dft", "energy_above_hull_meV_per_atom": 12, "magnetic_order": "antiferromagnetic", "kind_of_order_is_decided_in_this_method": false}, "notes_on_the_results": {"notes": ["The gap of these bands, 0.51 eV, is well under HSE06's, 1.90, but HSE06 can overstate the gaps of such compounds, so either may be the nearer.", "The real crystal may be a metal, without these band edges.", "The magnetic cell is twice as large as the crystal's primitive cell. That folds the bands, so the next band can be the same one, brought from another wavevector.", "The remaining notes are on the crystal's structure and ground state.", "The magnetic order is undecided, since the lowest states are too close to rank with confidence.", "The gap depends on the order: in r²SCAN and on the same k-points, another state, with a net moment of 1.0 μB per formula unit, has a gap that is 0.23 eV narrower.", "Without a U, the gap in r²SCAN of a compound with moments on an open d shell can be several times too narrow."]}, "run_times": {"this_property": ["r²SCAN single point with band energies, 7 runs (40 atoms, 48 k-points, spin-polarised): from 88 s (bands at 1 k-point) to 6.6 min (bands at 320 k-points) on 16 vCPUs (AMD EPYC), summing to 30 min.", "BoltzTraP2, band interpolation and Boltzmann transport (40 atoms, 16 bands, 589 irreducible k-points): 37 s on 4 vCPUs (AMD EPYC).", "Together these used 7.9 vCPU-hours."]}}